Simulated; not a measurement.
{"formula": "SrAg2GeO4", "space_group": "I222", "property": "elastic stiffness", "method": {"name": "r²SCAN, from the stresses under strains of about 1% with the atoms relaxed, at 0 K", "program": "dft", "known_error": "In our tests of r²SCAN on semiconductors and insulators without moments, the bulk modulus was typically 6% from the measured one (167 crystals), and the shear modulus 4%, mostly too high (57). The strained cells have tetrahedra with Blöchl's correction."}, "notes": ["The constants are the independent ones, in Voigt's notation, with x along a and y in the plane of a and b.", "The remaining notes are on the crystal's structure and ground state.", "r²SCAN puts Cu's and Ag's filled d levels too high, so such a compound's gap is typically 0.8 to 1.5 eV too narrow, and can close."], "values": {"bulk_modulus_GPa": null, "shear_modulus_GPa": null, "young_modulus_GPa": null, "poisson_ratio": null, "elastically_stable": false, "elastic_constants_GPa": {"C11": 163, "C12": 67.9, "C13": 65.2, "C22": 124, "C23": 55.6, "C33": 120, "C44": 14.1, "C55": 19.4, "C66": -4.8}, "density_g_per_cm3": 6.22}, "structure": {"cell": {"a": 5.976, "b": 6.028, "c": 6.516}, "sites": [["Ag", "4i", 0, 0, 0.2768], ["Sr", "2b", 0.5, 0, 0], ["Ge", "2d", 0, 0.5, 0], ["O", "8k", 0.1687, 0.3333, 0.1612]], "relaxed_in": "r²SCAN", "starting_structure": "a calculated one from the Alexandria database"}, "ground_state": {"method": "r²SCAN", "program": "dft", "energy_above_hull_meV_per_atom": 81, "magnetic_order": "none"}, "notes_on_the_results": {"notes": ["The crystal is mechanically unstable, and has no moduli: the strain ε₆ lowers its energy."]}, "run_times": {"this_property": ["r²SCAN relaxation in a fixed cell for the elastic constants, 7 runs (8 atoms, 13×13×13 k-mesh): from 17 s (2 steps) to 2.0 min (6 steps) on 16 vCPUs, summing to 6.5 min.", "r²SCAN single point for the elastic constants (8 atoms, 13×13×13 k-mesh): 18 s on 16 vCPUs (AMD EPYC).", "Together these used 1.8 vCPU-hours."]}}